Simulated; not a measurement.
{"formula": "Ca5Si4", "space_group": "C2/m", "property": "surface energy and work function", "of": {"face": "(0 0 1)", "termination": "half a plane of Ca, with CaSi at 1.61 Å beneath it as cut"}, "method": {"name": "r²SCAN on a slab", "program": "dft", "known_error": "In our r²SCAN tests, work functions were 0.2 eV too low on average and up to 0.7 (37 faces of 16 crystals), and five elements' mean surface energies within 21% of measurement; compounds' are untested."}, "notes": ["The surface stress is rough: in our test on one face of a metal, it went from 0.8 to 1.9 N/m with the mesh and the thickness.", "The cut leaves half of one plane on each side, and a face that ends in a whole plane can have very different values.", "The cut breaks 16.4 Ca–Ca (3.51 to 3.67 Å) and 16.4 Ca–Si (3.02 to 3.37 Å) bonds per nm², for the two new faces together.", "The slab is bare and stoichiometric. A learned potential (PET-OMat) chose its cut and starting positions, from which r²SCAN relaxed it. A reconstruction may have been missed, and no other thickness was tried."], "structure": {"cell": {"a": 10.653, "b": 4.576, "c": 9.902, "beta": 111.62}, "sites": [["Ca", "2a", 0, 0, 0], ["Ca", "4i", 0.1025, 0, 0.3967], ["Ca", "4i", 0.2419, 0, 0.823], ["Si", "4i", 0.3953, 0, 0.3907], ["Si", "4i", 0.4517, 0, 0.1736]], "relaxed_in": "r²SCAN", "starting_structure": "a calculated one from the Alexandria database", "slab": {"atoms": 36, "thickness_A": 18.4, "surface_cell": {"a": 4.58, "b": 10.65, "gamma": 90.0}}}, "values": {"surface_energy_J_per_m2": 0.79, "work_function_eV": 2.93, "tensile_surface_stress_averaged_over_directions_N_per_m": 1.4, "outer_atoms_move_out_from_slab_middle_A": {"Ca": 0.32}}, "ground_state": {"method": "r²SCAN", "program": "dft", "energy_above_hull_meV_per_atom": 32, "magnetic_order": "none"}, "notes_on_the_results": {"notes": ["Another cut of this face gives 0.78 J/m², as the mean of its two sides."]}, "run_times": {"this_property": ["The learned potential PET-OMat, first guess at the structure, which DFT may not use (9 atoms): 8 s on 4 vCPUs (Intel Xeon).", "The learned potential PET-OMat, screening and relaxations of candidate slabs, 3 runs (at most 112 atoms): from 35 s (1 face) to 4.0 min (15 faces) on 16 vCPUs, summing to 5.5 min.", "r²SCAN relaxation in a fixed cell, 4 runs (cell with vacuum): from 30 s (45 atoms, 16 k-points, 5 steps) to 67 s (36 atoms, 32 k-points, 5 steps) on 16 vCPUs, summing to 3.6 min.", "r²SCAN single point, 8 runs: from 16 s (9 atoms, 1,008 k-points) to 62 s (27 atoms, 72 k-points, cell with vacuum) on 16 vCPUs, summing to 4.7 min.", "Together these used 3.7 vCPU-hours.", "These runs were for 4 cuts of its faces together."]}}